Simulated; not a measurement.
{"formula": "Ca2Pt2In3Ga", "space_group": "Cm", "property": "orbital make-up of the electronic states", "method": {"name": "r²SCAN, with Löwdin's projections of the states", "program": "our DFT code", "known_error": "In our tests on 61 crystals, our DFT code and VASP agreed within 0.05 eV on a centre and 1 point on a share nine times in ten, but another choice of orbitals often changes a share by 10 to 60% of itself, and typically moves a centre by 0.1 eV, or by 0.3 for an early metal's d and 0.7 for a metal's p."}, "notes": ["Our DFT code projects the states on free atoms' orbitals, made orthogonal by Löwdin's method, and our own script averages over energy, so counts and shares are approximate.", "A shell's centre is the mean energy of the middle 80% of its filled states, over all its element's atoms, and its marks are the means around their 10% and 90% points. Its count includes its share of the bonds, so a formally empty shell has one too.", "Energies are from the Fermi level, and states are counted down to −12 eV, or −17 for In 5s, In 5p, Ga 4s and Ga 4p. A shell may have gaps between its marks, so its centre is a mean and needn't be a level. Weight in a distant band can pull a mark far out, and the centre too.", "Densities of states are of both spins, and are converged to about 5%, except beside narrow peaks and in dips. Those at the Fermi level are averaged over about 0.1 eV, so beside a steep edge they take in its tail.", "The rest of the states lies in shells that aren't named, such as most elements' outer s, or in no orbital, as between the atoms. Most metals' empty p shells aren't projected on, so their neighbours' counts and shares take in part of that weight.", "The empty d shell of Ca is projected on for the shares, and not for the counts.", "The d shell of Ca is wide enough to take in part of the neighbours' states, so its weight at the Fermi level can be too high.", "These states are calculated without spin–orbit coupling, which would split In 5p and Pt 5d."], "values": {"filled_shells": {"Pt 5d": {"electrons_per_atom": 9.1, "centre_eV": -3.41, "lower_mark_eV": -4.7, "upper_mark_eV": -2.1}, "In 5s": {"electrons_per_atom": 1.2, "centre_eV": -5.79, "lower_mark_eV": -8.5, "upper_mark_eV": -1.6}, "In 5p": {"electrons_per_atom": 2.4, "centre_eV": -2.95, "lower_mark_eV": -6.9, "upper_mark_eV": -0.5}, "Ga 4s": {"electrons_per_atom": 1.3, "centre_eV": -6.43, "lower_mark_eV": -8.8, "upper_mark_eV": -1.8}, "Ga 4p": {"electrons_per_atom": 2.4, "centre_eV": -2.98, "lower_mark_eV": -6.6, "upper_mark_eV": -0.5}}, "states_at_the_fermi_level_per_eV_per_atom": 0.39, "mean_states_per_eV_per_atom_in_ranges_from_the_fermi_level": {"−1.5 to 0 eV": 0.42, "−0.3 to 0 eV": 0.4, "0 to 0.3 eV": 0.39, "0 to 1.5 eV": 0.3}, "shares_at_the_fermi_level_percent": {"In 5p": 40, "Ca 3d": 19, "Ga 4p": 13, "Pt 5d": 12, "In 5s": 5, "Ga 4s": 2, "the rest": 9}, "states_at_the_fermi_level_per_eV_per_atom_of_its_element": {"Ca 3d": 0.29, "Pt 5d": 0.19, "In 5s": 0.053, "In 5p": 0.42, "Ga 4s": 0.052, "Ga 4p": 0.41}}, "structure": {"cell": {"a": 10.43, "b": 4.381, "c": 7.62, "beta": 90.83}, "sites": [["Ca", "2a", 0, 0, 0], ["Ca", "2a", 0.1386, 0, 0.5227], ["Pt", "2a", 0.2782, 0, 0.9879], ["Pt", "2a", 0.8486, 0, 0.5134], ["In", "2a", 0.4207, 0, 0.3027], ["In", "2a", 0.4337, 0, 0.7025], ["In", "2a", 0.71, 0, 0.1993], ["Ga", "2a", 0.7223, 0, 0.8091]], "relaxed_in": "r²SCAN", "starting_structure": "a calculated one from the Open Quantum Materials Database"}, "ground_state": {"method": "r²SCAN", "program": "our DFT code", "energy_above_hull_meV_per_atom": 10, "magnetic_order": "none"}, "notes_on_the_results": {"notes": ["Within 1.5 eV of the Fermi level the density of states, per eV and atom and averaged over about 0.1 eV, is highest (0.51) at −0.85 eV. Within 1.5 eV of the Fermi level it is lowest (0.21) at +1.20 eV."]}, "run_times": {"this_property": ["Our DFT code, r²SCAN single point with density of states, 2 runs (8 atoms, 405 k-points, 2,304-point k-mesh for the density of states): 70 to 76 s each on 16 vCPUs (AMD EPYC).", "Of these, the runs added for the analysis of the shells (methods run: r²SCAN) used 19 vCPU-minutes.", "Of these, the runs added for the analysis of the Fermi level (methods run: r²SCAN) used 20 vCPU-minutes.", "A calculation may also rest on runs that weren't added for it."]}}